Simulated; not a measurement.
{"step": "cyclo[CH(SiH2)CHCHCHCH]* → cyclo[CH(SiH)CHCHCHCH]* + H*", "face": "hexagonal MoSi₂(10-11)", "about": "Part of a network of reactions for the thermal atomic layer deposition of MoSi2 on itself. The slab was cut from the crystal at rev-vdW-DF2's lattice (a = 4.612, c = 6.600 Å), and is 6.8 Å thick, with its lowest 45% of atoms held and Si outermost. In rev-vdW-DF2 it had the lowest surface energy, by only 0.7%, of 24 endings of 6 low-index faces that aren't polar, each in its smallest cell, at chemical potentials midway between those of the film's equilibria with its two neighbouring solids. In rev-vdW-DF2's tests of this slab with Cl, CO and an adatom, a finer k-mesh than the energies' moved an energy of adsorption by up to 0.02 eV (1.5%), a wider cell (where the site was the same) by 0.02 eV (1.3%), and more held layers by 0.03 eV (2.0%), where the percentages are of those energies' mean size. The solid MoSi2 of a cycle's reactions is the usual form, against which this one's static energy is +0.028 eV an atom in rev-vdW-DF2. The film is taken to be this form of the crystal, though it may grow in another, or be amorphous.", "method": "Plane-wave PAW DFT in our DFT code. rev-vdW-DF2 made the structures and vibrations, from starts that learned potentials proposed, and r²SCAN+rVV10, optB88-vdW and RPBE are single points on those structures. optB88-vdW is close kin to rev-vdW-DF2, so their agreement shows little, and RPBE has no dispersion, so it binds large fragments too weakly. A star marks what is adsorbed. Each fragment is alone in its cell on a clean face, where a film that grows is crowded and rough. Energies are electronic, with no zero-point energy unless they say so. The slab is Mo18Si42, with its lowest 27 atoms held, in a cell of 1.07 nm² by 22.5 Å, with a dipole correction. Its k-mesh is 2×2 shifted for structures and 3×3 for energies, which are extrapolated from a Gaussian smearing of 0.2 eV. Each energy had a search for lower electronic states. rev-vdW-DF2's also tested for a magnet, and the other methods have spin only where it found one. Wavenumbers are with the slab held still, so by the reduced mass the stretch of a bond to one of its atoms is too low, by up to about half where that atom is much the lighter. Reactants and products are each at their lowest found, and apart, from runs that aren't among those timed here. Atoms count as bonded within 1.22 times the sum of their covalent radii plus 0.1 Å, and hollows of different stacking aren't told apart.", "search": "The learned potential PET-MAD began 18 scans and 40 guesses with the bonds half made, and refined the lowest, which it also tried at 24 other places. Another learned potential climbed from 32 copies of the lowest tops. DFT tried 3 of the lowest paths, and a lower one may exist. Moves between sites and conformers are taken to be faster than the step. One calculator jumped between all these structures, which is the likely cause of any warning on its trajectory's energy.", "known_errors": ["Against 15 barriers of small molecules on Ru, Rh, Ir and NiAl, derived from measurements (three are those of functionals that match molecular beams, one of them RPBE), the mean absolute error was 0.41 eV (46% of the mean size) in rev-vdW-DF2, 0.50 (55%) in r²SCAN+rVV10, 0.35 (39%) in optB88-vdW and 0.16 (18%) in RPBE. On average rev-vdW-DF2 put the 7 from the gas 0.56 eV (77%) too low, the 5 splittings on the surface 0.29 eV (31%) too low and the 3 recombinations 0.28 eV (22%) too high. In rev-vdW-DF2, 29 differences between them of over 0.2 eV (0.87 on average) were 58% off, and 86% had the right sign. So rev-vdW-DF2 missed our pass mark (0.2 eV and 25%, with differences under 50% off and 85% right in sign). RPBE met it. Trends between faces are barely tested. No measured case had a halogen, a precursor or a large ligand, or was on Mo or a silicide.", "A random 162 steps were searched again on PET-MAD alone, about three times as hard and from another seed. In rev-vdW-DF2 its top was over 0.1 eV lower (about 14% of a typical barrier) in 24, and that much higher in 11. Only 10 of the lower ones were converged saddles that lead to the products, and those were at most 0.5 eV lower.", "As a test of the program alone, VASP made r²SCAN+rVV10 single points on the same structures for 1099 steps of smaller fragments without spin. Its barriers differed from our DFT code's by a mean 0.004 eV (0.6% of their mean size), and by at most 0.03."], "outcome": "The top is a saddle that was converged on DFT's forces, with a negative curvature along its mode. DFT relaxations from its two sides gave the structures before and after it. Those could stop at 0.05 eV/Å, so either may be a shelf and no true minimum.", "top_above_the_reactants_eV": {"rev-vdW-DF2": 0.04, "r²SCAN+rVV10": 0.04, "optB88-vdW": 0.06, "RPBE": 0.03, "range": "0.03 eV, of values near zero (0.02 eV without RPBE)"}, "reaction_energy_eV": {"rev-vdW-DF2": -0.46, "r²SCAN+rVV10": -0.62, "optB88-vdW": -0.54, "RPBE": -0.58, "range": "0.16 eV, 29% of their mean size (0.16 eV without RPBE)", "signs": "agree"}, "rates": {"about": "By transition-state theory, at kT/h over the highest in free energy of the top and the two sides, with no tunnelling, diffusion or count of equivalent paths. Where two fragments meet, a constant is per site, and is to be multiplied by both coverages. The adsorbate's atoms vibrate harmonically on a rigid slab, with imaginary modes and those under 50 cm⁻¹ raised to that, which understates the entropy of what is loosely bound.", "°C": [200, 300, 400], "forward": {"rev-vdW-DF2_zero_point_change_to_the_top_eV": -0.05, "rev-vdW-DF2_prefactor_over_the_top_at_300_°C_per_s": "1.1e+13", "log10_rate_constant_per_s": {"rev-vdW-DF2": [13.0, 13.1, 13.1], "r²SCAN+rVV10": [13.0, 13.1, 13.1], "optB88-vdW": [12.9, 13.0, 13.1], "RPBE": [13.0, 13.1, 13.1], "range": [0.1, 0.1, 0.0], "range_without_RPBE": [0.1, 0.1, 0.0]}}, "backward": {"rev-vdW-DF2_zero_point_change_to_the_top_eV": -0.03, "rev-vdW-DF2_prefactor_over_the_top_at_300_°C_per_s": "6.5e+12", "log10_rate_constant_per_s": {"rev-vdW-DF2": [7.6, 8.6, 9.3], "r²SCAN+rVV10": [6.0, 7.2, 8.1], "optB88-vdW": [6.7, 7.8, 8.6], "RPBE": [6.3, 7.5, 8.4], "range": [1.6, 1.4, 1.2], "range_without_RPBE": [1.6, 1.4, 1.2]}}}, "in_rev-vdW-DF2": {"apart": {"cyclo[CH(SiH2)CHCHCHCH]*": "Si to 2 Mo and 2 Si; H to 1 Mo; C to 1 Si (×2)", "H*": "H to 1 Mo and 1 Si", "cyclo[CH(SiH)CHCHCHCH]*": "Si to 2 Mo and 3 Si; C to 1 Si (×2)"}, "along_the_path": {"before": {"eV_against_the_top_on_the_structures_mesh": -0.04, "parting_Si1–H3_Å": 1.76, "bonded": "Si to 2 Mo and 2 Si; H to 1 Mo; C to 1 Si (×2)"}, "top": {"eV_against_the_top_on_the_structures_mesh": 0.0, "parting_Si1–H3_Å": 2.12, "bonded": "Si to 2 Mo and 2 Si; H to 1 Mo; C to 1 Si (×2)"}, "after": {"eV_against_the_top_on_the_structures_mesh": -0.16, "parting_Si1–H3_Å": 2.85, "bonded": "Si to 2 Mo and 3 Si; H to 1 Mo and 1 Si; C to 1 Si (×2)"}}, "at_the_top": {"bonds_to_the_slab_Å": {"Si1–Mo(s)": [2.55, 2.63], "Si1–Si(s)": [2.78, 2.83], "H3–Mo(s)": [1.77], "C6–Si(s)": [2.02], "C12–Si(s)": [1.96]}, "own_bonds_Å": {"Si1–H2": 1.52, "Si1–C4": 1.94, "C4–C6": 1.54, "C6–C8": 1.49, "C8–C10": 1.35, "C4–C12": 1.56, "C10–C12": 1.5}, "bader_charge_e": -1.25, "bader_charges_e": {"Si1": 1.29, "C4": -0.6, "C6": -0.5, "C8": -0.04, "C10": -0.05, "C12": -0.55}, "work_function_eV": {"clean": 5.07, "with_it": 4.42}, "d_band_centre_of_the_bonded_atoms_when_clean_eV": -0.19, "largest_move_of_a_slab_atom_Å": 0.32, "wavenumbers_cm-1": "472i 111 140 181 232 259 286 344 375 447 499 547 600 640 733 744 766 792 874 900 914 953 983 995 1023 1076 1090 1148 1203 1228 1300 1544 1663 1976 2901 2978 3003 3094 3115", "structure_Å": "Si1 0.00 0.00 0.65; H2 -1.06 -0.69 1.49; H3 -0.29 2.10 0.68; C4 1.44 0.26 1.91; H5 1.04 0.29 2.94; C6 2.18 1.55 1.56; H7 1.67 2.49 1.83; C8 3.54 1.37 2.14; H9 4.24 2.18 2.32; C10 3.79 0.05 2.32; H11 4.73 -0.38 2.66; C12 2.62 -0.76 1.86; H13 2.44 -1.72 2.37; Mo(s) 0.83 -0.85 -1.61; Mo(s) -0.54 1.92 -1.07; Si(s) 2.09 1.47 -0.46; Si(s) -1.28 -2.16 -0.65; Si(s) 2.82 -0.99 -0.08"}}, "run_times": ["a search for a fragment's poses with the learned potential PET-MAD (73 atoms): 461 s on 16 vCPUs (AMD EPYC).", "a search for a step's saddles with the learned potential PET-MAD (73 atoms): 809 s on 16 vCPUs (Intel Xeon).", "rev-vdW-DF2 search for a saddle and its ends in our DFT code, with the learned potential PET-MAD choosing the steps (73 atoms): 549 s on 16 vCPUs (AMD EPYC).", "rev-vdW-DF2 relaxation of a slab in our DFT code (60 atoms): 35 s on 16 vCPUs (Intel Xeon).", "rev-vdW-DF2 single point on a slab in our DFT code, with a search for lower electronic states, 3 runs (60 to 73 atoms): 17 to 548 s each on 16 vCPUs (AMD EPYC, Intel Xeon).", "r²SCAN+rVV10 single point on a slab in our DFT code, with a search for lower electronic states, 2 runs (60 to 73 atoms): 61 to 78 s each on 16 vCPUs (AMD EPYC).", "optB88-vdW single point on a slab in our DFT code, with a search for lower electronic states, 2 runs (60 to 73 atoms): 101 to 112 s each on 16 vCPUs (Intel Xeon).", "RPBE single point on a slab in our DFT code, with a search for lower electronic states, 2 runs (60 to 73 atoms): 34 to 56 s each on 16 vCPUs (Intel Xeon).", "searches for saddles and their ends with a learned potential, and not DFT (73 atoms): 24 s on one shared H100.", "rev-vdW-DF2 force constants of an adsorbate by finite differences in our DFT code, 3 runs (73 atoms): 241 to 306 s each on 16 vCPUs (AMD EPYC)."]}